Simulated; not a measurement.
{"formula": "NbMnFeGe", "space_group": "F-43m", "property": "magnetic ground state among collinear orders", "method": {"name": "r²SCAN", "program": "dft", "known_error": "On metals of V to Ni other than oxides and halides in our tests, it told rightly whether a magnet has a net moment or is an antiferromagnet in 82 of 96, made strong magnets' net moments 14% too large on average, and gave moments to 13 of 22 that have no magnetic order. Its competing phases and elements may have used any of our builds. Put on one zero, their energies agreed within 0.13 meV per atom in nine of ten, but about one magnetic run in fifty ended in another state."}, "notes": ["The moments are spins alone, and a site's is that within a sphere whose radius is about 0.4 of its atom's shortest bond.", "r²SCAN puts the magnetic metals Cr, Fe and Co too low in energy beside many of their compounds, so one that has been made can seem unstable, most of all where that element is among its competing phases.", "Plain r²SCAN's moments in the antiferromagnetic metals that we tested were about right where the measured ones are large, but 1 to 2 μB too high where those are about 2 μB or less. Plain r²SCAN also gives moments, small or large, to many metals that have no magnetic order."], "caution": "Some of these results are doubtful; see the notes after them.", "structure": {"cell": {"a": 6.023}, "sites": [["Nb", "4a", 0, 0, 0], ["Mn", "4c", 0.25, 0.25, 0.25], ["Fe", "4d", 0.75, 0.75, 0.75], ["Ge", "4b", 0.5, 0.5, 0.5]], "relaxed_in": "r²SCAN", "starting_structure": "a calculated one from the Open Quantum Materials Database"}, "values": {"magnetic_order": "antiferromagnetic", "kind_of_order_is_decided_in_this_method": true, "net_moment_μB_per_formula_unit": 0.0, "site_moments_μB": {"Mn": [2.51, -2.51], "Fe": [2.15, -2.15]}, "list_of_orders": [{"order": "the ground state's order (spins opposed in 1/3 of the Fe–Mn pairs at 3.04 Å and 2/3 of the Mn–Mn pairs at 4.31 Å)", "energy_meV_per_magnetic_atom": -18.5}, {"order": "parallel spins on Mn and Fe with Nb opposed (3.2 μB on Mn)", "energy_meV_per_magnetic_atom": 0}, {"order": "spins opposed in 1/4 of the Fe–Mn pairs at 3.04 Å and half of the Mn–Mn pairs at 4.31 Å", "energy_meV_per_magnetic_atom": 9.0}, {"order": "Fe opposed to Mn (spins opposed in all of the Fe–Mn pairs at 3.04 Å and none of the Mn–Mn pairs at 4.31 Å) (0.7 μB on Mn and 0.8 μB on Fe)", "energy_meV_per_magnetic_atom": 156}]}, "ground_state": {"method": "r²SCAN", "program": "dft", "energy_above_hull_meV_per_atom": 267}, "notes_on_the_results": {"notes": ["By their coarse meshes of k-points, the list's energies can be several meV off.", "Spins are opposed in 1/3 of the Fe–Mn pairs at 3.01 Å and in 2/3 of the Fe–Fe pairs at 4.26 Å. The spins form alternating (100) layers, 3.0 Å apart.", "This is the lowest state found from nine collinear starts. The list's distances and energies, per Mn or Fe atom, are from rougher runs with fewer k-points, on the structure relaxed from parallel spins. With the two compared states relaxed and with the full k-points, this state lies 34 meV per Mn or Fe atom below the state whose large Mn and Fe spins are parallel. The list leaves out further states, from +34 up.", "In its magnetic order, a distortion strains the crystal by up to 1.4%, which is averaged out in the structure that is given."]}}